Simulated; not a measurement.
{"material": "amorphous SiO₂/largely crystalline HfO₂ with an oxide layer of 50% Al and 50% B", "family": "dipole layers between amorphous silica and largely crystalline hafnia", "design": {"dopant": "Al", "codopant": "B", "share": 50}, "added_cations_1e14_per_cm2": {"Al": 3.63, "B": 3.63}, "method": "Learned potentials made this structure. NEP89 quenched the two films, and PET-MAD relaxed them, and then, with every mass set to 25 u, melted the middle of the stack at 5000 K, held it at 3200 K for 4.5 ps, cooled it to 1400 K in 9 ps and then to 100 K, and relaxed it. r²SCAN at 500 eV (PAW, Γ point, dipole correction) then relaxed it for up to 12 steps, towards 0.12 eV/Å. Atoms tagged 0 stayed where the potentials put them, and those tagged 2 moved as one body. The undoped stacks' and crystalline oxides' values were calculated beforehand in the DFT code, with the same PAW files. A threshold shift is the vacuum step of a blank, which is the same stack with a layer of HfO₂, less this stack's.", "check_against_measurements": "This method missed its check: for six elements, differences between mean shifts were 0.32 V off, where 0.25 was allowed and predicting no change gives 0.44. That supports a large change's direction, and not its size. The other quantities are unchecked. Measured with Al alone, in other stacks: +40 mV for each 10¹⁴/cm² (Suarez-Segovia et al., IEEE Electron Device Letters), and +0.12 V for 0.56 nm of its oxide (Zheng et al., IEEE Transactions on Electron Devices, 2022). No measured shift was compared for B.", "limits": "There is no silicon channel, gate metal or fixed charge, and the layer was put at the interface by hand. The potentials have no explicit long-range electrostatics. PET-MAD's energies favour large dipoles more than r²SCAN's do, so it probably exaggerates differences between layers. The slab's free faces can set its gap. The melt's height is fixed by an assumed volume for each oxide, which the added thickness mostly repeats.", "note": "This is one small glass. Its step scatters from glass to glass by 0.6 to 1.2 V, depending on the layer, so only the mean of many is a prediction. A state's shares are as the DFT code divides it among the atoms, and another division would give other shares.", "zero_of_the_shifts": "The blank only adds HfO₂ to HfO₂, which should shift nothing, yet its vacuum step lies 0.26 ± 0.05 V from that of the stack with no layer, for an unknown cause. So the zero of these shifts is unsure by about that much, and those from the blank were mostly more negative than the measured ones.", "threshold_shift_of_all_cells_V": {"mean": 0.003, "standard_error": 0.094, "cells": 128, "mean_from_the_stack_with_no_layer": 0.268}, "r2SCAN": {"vacuum_step_hafnia_less_silica_eV": -0.514, "slab_gap_eV": 4.554, "highest_filled_state_shares": {"Si": 0.0, "O": 0.95, "Hf": 0.05, "Al": 0.0, "B": 0.0}, "lowest_empty_state_shares": {"Si": 0.13, "O": 0.64, "Hf": 0.19, "Al": 0.02, "B": 0.02}, "threshold_shift_V": -1.281, "largest_force_left_eV_per_angstrom": 0.107, "dopants": {"Al": {"effective_coordination_number": 4.49, "oxygen_bond_angstrom": 1.826, "share_of_its_oxygens_on_Si": 0.16, "share_of_its_oxygens_on_Hf": 0.84}, "B": {"effective_coordination_number": 2.72, "oxygen_bond_angstrom": 1.335, "share_of_its_oxygens_on_Si": 0.4, "share_of_its_oxygens_on_Hf": 0.5}}, "Si_O_Si_bridges": 45, "oxygens_on_one_Si": 6, "O_O_bonds": 0}, "structure_from_the_learned_potentials": {"cell_angstrom": [10.5, 10.5, 28.0], "elements": "Si O O Si O O Si O O O O O O O O O O O Si Si O Si O O O O Si Si O O Si O O Si Si O Si O Si Si O O O O Si Si O O O O O O O Si Si O O O Si Si Si O O Si O O O Si O O O Si O O O O Hf O O O O Hf O O O O Hf O O O O O O Hf O Hf O O Hf O O O O Hf Hf Hf Hf Hf O Hf Hf Hf Hf O Hf Hf Hf O Hf O O O O Hf O Hf O O O O O O O O O O Hf O O Hf O Hf O O O O O O Al O O Al O O O O O B B B O B Al Al", "tags": "00100110100011011001000010011011101100100111100001101101110010010111010111121121111211222212122221221222112121112122112211122111221212221122211211111111111111111111", "positions_angstrom": [[9.808, 4.388, 5.814], [6.827, 3.411, 7.608], [10.052, 7.302, 11.842], [0.954, 9.727, 6.262], [6.502, 7.398, 5.266], [4.773, 6.727, 9.767], [2.955, 4.47, 8.947], [2.878, 5.903, 8.17], [8.618, 7.565, 9.585], [0.759, 0.532, 5.276], [5.803, 4.938, 5.818], [9.678, 7.114, 7.27], [4.896, 5.876, 12.138], [4.73, 0.192, 11.052], [9.866, 4.404, 7.429], [3.149, 8.454, 8.913], [9.324, 1.709, 11.818], [4.779, 7.23, 7.103], [6.358, 0.833, 6.25], [8.859, 0.373, 11.001], [8.28, 4.0, 5.42], [10.03, 7.358, 5.706], [0.396, 3.266, 5.322], [7.738, 0.859, 7.148], [6.012, 2.071, 9.845], [0.888, 8.255, 5.58], [6.811, 3.658, 6.012], [10.068, 7.177, 10.22], [2.231, 9.942, 10.919], [4.859, 0.7, 6.966], [0.02, 4.319, 8.895], [2.71, 7.367, 11.292], [6.836, 4.4, 12.963], [3.263, 0.778, 7.4], [5.849, 3.418, 8.961], [3.12, 4.828, 10.541], [3.914, 7.117, 8.446], [10.159, 9.804, 7.284], [5.998, 1.187, 11.254], [6.037, 6.415, 6.461], [4.265, 3.652, 8.427], [2.64, 3.842, 15.668], [6.242, 4.528, 10.149], [1.54, 3.754, 8.741], [3.808, 6.221, 10.996], [0.844, 1.93, 6.126], [7.196, 6.24, 7.62], [6.655, 10.052, 5.269], [10.175, 5.834, 5.14], [2.851, 1.935, 11.415], [0.031, 5.735, 9.688], [2.39, 1.992, 6.69], [0.692, 8.222, 9.717], [3.265, 0.64, 10.571], [7.415, 8.677, 5.663], [9.593, 9.613, 11.667], [9.738, 3.378, 9.958], [3.196, 0.96, 8.996], [9.21, 0.554, 7.795], [8.287, 7.394, 8.038], [9.97, 3.161, 11.555], [6.299, 2.237, 5.405], [8.869, 8.301, 5.018], [2.182, 8.502, 10.217], [10.222, 1.77, 7.326], [7.582, 6.246, 11.77], [7.281, 0.215, 11.231], [6.304, 5.257, 11.585], [7.6, 8.695, 7.305], [9.143, 0.468, 9.408], [2.43, 9.941, 6.93], [8.273, 5.391, 13.011], [4.598, 0.213, 17.36], [8.544, 6.125, 14.385], [3.937, 5.632, 17.204], [6.225, 8.96, 22.97], [6.542, 3.711, 17.558], [6.257, 7.868, 19.162], [2.727, 8.963, 22.972], [1.08, 0.165, 17.818], [0.656, 8.162, 16.9], [6.207, 9.344, 17.758], [6.215, 5.326, 19.051], [4.472, 6.557, 20.968], [2.81, 2.566, 19.235], [2.568, 7.908, 18.845], [4.47, 2.56, 22.544], [9.724, 6.521, 22.929], [0.974, 9.282, 21.159], [2.724, 3.708, 22.982], [9.354, 4.357, 12.456], [6.221, 1.267, 22.915], [0.966, 5.393, 17.331], [2.724, 10.397, 21.439], [0.966, 1.312, 20.959], [6.226, 10.398, 21.442], [4.47, 1.307, 20.958], [4.317, 3.84, 14.1], [9.725, 10.401, 21.445], [9.725, 8.965, 22.977], [9.648, 5.376, 19.233], [4.475, 9.28, 21.153], [7.974, 1.311, 20.963], [4.476, 7.814, 22.549], [9.779, 9.758, 17.656], [4.558, 1.553, 18.897], [0.971, 2.559, 22.549], [2.626, 4.014, 17.83], [6.219, 3.708, 22.972], [0.845, 6.826, 18.75], [7.914, 6.703, 18.792], [9.842, 4.06, 17.497], [7.977, 7.814, 22.549], [7.602, 7.857, 16.92], [6.222, 5.148, 21.448], [2.722, 5.149, 21.454], [4.398, 6.791, 18.814], [9.551, 0.37, 19.339], [0.974, 7.816, 22.554], [9.722, 1.269, 22.919], [8.035, 5.322, 17.079], [9.59, 7.995, 18.859], [8.431, 2.784, 18.061], [9.724, 5.151, 21.455], [7.977, 6.56, 20.967], [1.399, 8.201, 15.032], [6.215, 0.033, 19.395], [4.529, 8.202, 17.332], [7.975, 4.034, 21.162], [7.978, 9.282, 21.156], [2.701, 5.395, 19.352], [2.724, 6.52, 22.925], [6.377, 2.402, 19.078], [2.72, 1.266, 22.91], [0.973, 4.035, 21.167], [6.227, 6.518, 22.919], [4.067, 5.627, 15.25], [5.881, 6.269, 15.205], [4.469, 4.031, 21.157], [7.972, 2.562, 22.549], [9.721, 3.71, 22.981], [2.877, 9.544, 17.558], [2.885, 0.136, 19.371], [0.97, 6.562, 20.971], [7.869, 0.036, 17.534], [5.913, 1.985, 12.644], [6.56, 3.209, 15.597], [0.996, 3.184, 12.037], [7.867, 1.263, 19.041], [9.909, 2.96, 15.647], [2.434, 2.405, 13.724], [5.985, 3.127, 13.965], [0.739, 2.863, 18.159], [4.545, 3.181, 17.578], [0.127, 8.742, 13.626], [2.654, 6.769, 14.579], [9.869, 0.435, 15.775], [3.088, 3.278, 14.525], [2.102, 2.494, 12.392], [10.074, 8.579, 12.418], [2.574, 9.583, 15.567], [9.89, 1.69, 15.702], [7.501, 6.486, 15.767], [1.376, 1.424, 19.113]]}, "structure_after_r2SCAN": {"cell_angstrom": [10.5, 10.5, 28.0], "elements": "Si O O Si O O Si O O O O O O O O O O O Si Si O Si O O O O Si Si O O Si O O Si Si O Si O Si Si O O O O Si Si O O O O O O O Si Si O O O Si Si Si O O Si O O O Si O O O Si O O O O Hf O O O O Hf O O O O Hf O O O O O O Hf O Hf O O Hf O O O O Hf Hf Hf Hf Hf O Hf Hf Hf Hf O Hf Hf Hf O Hf O O O O Hf O Hf O O O O O O O O O O Hf O O Hf O Hf O O O O O O Al O O Al O O O O O B B B O B Al Al", "tags": "00100110100011011001000010011011101100100111100001101101110010010111010111121121111211222212122221221222112121112122112211122111221212221122211211111111111111111111", "positions_angstrom": [[9.808, 4.388, 5.814], [6.827, 3.411, 7.608], [10.052, 7.182, 11.821], [0.954, 9.727, 6.262], [6.502, 7.398, 5.266], [4.788, 6.7, 9.748], [2.947, 4.466, 8.949], [2.878, 5.903, 8.17], [8.636, 7.53, 9.582], [0.759, 0.532, 5.276], [5.803, 4.938, 5.818], [9.678, 7.114, 7.27], [4.984, 5.795, 12.099], [4.73, -0.047, 10.835], [9.866, 4.404, 7.429], [3.159, 8.454, 8.921], [9.048, 1.578, 11.734], [4.779, 7.23, 7.103], [6.358, 0.833, 6.25], [8.788, 0.182, 10.936], [8.28, 4.0, 5.42], [10.03, 7.358, 5.706], [0.396, 3.266, 5.322], [7.738, 0.859, 7.148], [5.996, 1.941, 9.744], [0.888, 8.255, 5.58], [6.811, 3.658, 6.012], [10.074, 7.083, 10.207], [2.17, 9.942, 10.868], [4.859, 0.7, 6.966], [-0.005, 4.24, 8.885], [2.792, 7.378, 11.317], [6.91, 4.135, 12.822], [3.263, 0.778, 7.4], [5.832, 3.338, 8.934], [3.109, 4.833, 10.542], [3.914, 7.117, 8.446], [10.159, 9.804, 7.284], [5.994, 0.944, 11.078], [6.037, 6.415, 6.461], [4.265, 3.652, 8.427], [2.734, 3.568, 15.471], [6.226, 4.422, 10.108], [1.536, 3.728, 8.743], [3.86, 6.198, 11.004], [0.844, 1.93, 6.126], [7.196, 6.24, 7.62], [6.655, 10.052, 5.269], [10.175, 5.834, 5.14], [3.15, 1.85, 11.464], [0.004, 5.627, 9.714], [2.39, 1.992, 6.69], [0.726, 8.102, 9.719], [3.285, 0.561, 10.514], [7.415, 8.677, 5.663], [9.578, 9.496, 11.646], [9.593, 3.275, 9.82], [3.148, 0.991, 8.976], [9.21, 0.554, 7.795], [8.287, 7.394, 8.038], [9.885, 2.897, 11.372], [6.299, 2.237, 5.405], [8.869, 8.301, 5.018], [2.194, 8.466, 10.228], [10.222, 1.77, 7.326], [7.699, 6.004, 11.689], [7.219, -0.099, 10.992], [6.356, 5.106, 11.546], [7.6, 8.695, 7.305], [9.185, 0.385, 9.386], [2.43, 9.941, 6.93], [8.38, 5.098, 12.895], [4.585, -0.176, 17.056], [8.675, 5.819, 14.263], [4.062, 5.228, 16.976], [6.222, 8.539, 22.687], [6.519, 3.364, 17.391], [6.273, 7.464, 18.851], [2.723, 8.542, 22.689], [1.07, -0.232, 17.507], [0.709, 7.761, 16.649], [6.205, 8.978, 17.465], [6.235, 4.916, 18.849], [4.468, 6.137, 20.684], [2.772, 2.141, 18.952], [2.588, 7.51, 18.584], [4.466, 2.139, 22.26], [9.72, 6.1, 22.645], [0.97, 8.861, 20.875], [2.72, 3.287, 22.698], [9.533, 4.115, 12.377], [6.218, 0.846, 22.631], [0.982, 5.018, 17.063], [2.72, 9.976, 21.155], [0.962, 0.891, 20.676], [6.222, 9.977, 21.158], [4.466, 0.886, 20.675], [4.29, 3.546, 13.774], [9.721, 9.981, 21.161], [9.722, 8.544, 22.693], [9.667, 4.989, 18.962], [4.471, 8.859, 20.869], [7.97, 0.89, 20.679], [4.472, 7.393, 22.265], [9.761, 9.379, 17.368], [4.542, 1.129, 18.622], [0.968, 2.139, 22.265], [2.642, 3.622, 17.588], [6.215, 3.288, 22.688], [0.868, 6.434, 18.494], [7.952, 6.348, 18.558], [9.847, 3.71, 17.224], [7.973, 7.393, 22.266], [7.706, 7.572, 16.66], [6.218, 4.727, 21.164], [2.719, 4.728, 21.171], [4.413, 6.424, 18.561], [9.584, 0.001, 19.047], [0.971, 7.395, 22.27], [9.718, 0.848, 22.636], [8.015, 4.995, 16.86], [9.618, 7.619, 18.601], [8.442, 2.446, 17.83], [9.72, 4.73, 21.172], [7.973, 6.139, 20.683], [1.436, 7.804, 14.803], [6.139, -0.412, 19.118], [4.533, 7.814, 17.052], [7.971, 3.613, 20.878], [7.974, 8.862, 20.873], [2.702, 5.006, 19.074], [2.72, 6.1, 22.642], [6.385, 1.958, 18.808], [2.716, 0.846, 22.626], [0.969, 3.614, 20.883], [6.223, 6.097, 22.636], [4.17, 5.325, 15.028], [5.963, 6.013, 14.933], [4.466, 3.61, 20.873], [7.968, 2.141, 22.265], [9.718, 3.29, 22.698], [2.878, 9.142, 17.286], [2.87, -0.282, 19.08], [0.966, 6.142, 20.688], [7.859, -0.296, 17.302], [5.971, 1.674, 12.496], [6.499, 2.949, 15.395], [0.947, 2.568, 11.443], [7.909, 0.911, 18.766], [9.83, 2.646, 15.349], [2.108, 2.482, 13.488], [5.973, 2.844, 13.77], [0.723, 2.476, 17.852], [4.547, 2.781, 17.377], [0.085, 8.601, 13.601], [2.718, 6.388, 14.321], [9.797, 0.125, 15.531], [3.036, 3.1, 14.255], [2.07, 2.315, 12.142], [10.049, 8.452, 12.397], [2.613, 9.179, 15.282], [9.816, 1.376, 15.438], [7.554, 6.183, 15.569], [1.334, 1.019, 18.819]]}, "run_times": ["melt and quench of 2 cells with the learned potential PET-MAD, 64 runs (164 atoms): 2,103 to 6,297 s each on 4 vCPUs (AMD EPYC, Intel Xeon).", "r²SCAN relaxation, 128 runs (164 atoms): 118 to 925 s each on 16 vCPUs (AMD EPYC, Intel Xeon).", "HSE06 single point, 4 runs (164 atoms): 369 to 558 s each on 16 vCPUs (AMD EPYC)."]}